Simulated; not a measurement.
{"formula": "CsBiGeS4", "space_group": "P2_1/c", "property": "relaxed structure and ground state", "method": {"name": "SCAN", "program": "VASP 6.6.1", "in_general": "The crystal is relaxed with density functional theory in VASP, a plane-wave PAW code, using SCAN, a meta-GGA functional, with spin. DFT starts from a learned potential's guess (PET-MAD or PET-OMat) where that lies near the starting structure, and from the starting structure too where the guess goes far. A few collinear magnetic orders are tried wherever a moment survives, and the relaxation keeps the starting symmetry unless such an order lowers it. All this is at 0 K, for perfectly ordered crystals, without zero-point energy, spin–orbit coupling, a Hubbard U or long-range dispersion forces. VASP gives the energies, forces and stresses, and our own optimiser moves the atoms and the cell, with the stress corrected for the finite cutoff.", "caveats": ["Spin–orbit coupling, which is left out, may narrow this gap. In our tests on 266 insulators with bismuth, pooled over methods from PBE and r²SCAN to hybrids and G₀W₀, it took 0.45 eV off the gap in the median, and up to 1.7."]}, "structure": {"cell": {"a": 6.631, "b": 6.949, "c": 19.26, "beta": 111.92}, "sites": [["Cs", "4e", 0.2146, 0.2494, 0.4667], ["Bi", "4e", 0.3173, 0.6936, 0.2769], ["Ge", "4e", 0.1211, 0.2237, 0.6628], ["S", "4e", 0.1488, 0.1641, 0.7803], ["S", "4e", 0.2267, 0.7497, 0.4075], ["S", "4e", 0.3, 0.5185, 0.1396], ["S", "4e", 0.2996, 0.0148, 0.1513]], "relaxed_in": "SCAN", "starting_structure": "a measured one from the Crystallography Open Database", "before_relaxation": {"space_group": "P2_1/c", "cell": {"a": 6.547, "b": 6.928, "c": 18.888, "beta": 110.17}, "sites": [["Cs", "4e", 0.2272, 0.2452, 0.4649], ["Bi", "4e", 0.3212, 0.6867, 0.2776], ["Ge", "4e", 0.1243, 0.2187, 0.6595], ["S", "4e", 0.1519, 0.1623, 0.779], ["S", "4e", 0.2212, 0.7455, 0.409], ["S", "4e", 0.2991, 0.5276, 0.1351], ["S", "4e", 0.3047, 0.0183, 0.148]]}}, "values": {"volume_Å3_per_atom": 29.4, "density_g_per_cm3": 4.38, "formation_energy_eV_per_atom": -0.729, "band_gap_eV": 2.13, "least_direct_gap_eV": 2.26, "magnetic_order": "none"}, "measured": ["Measured at 153 K: a = 6.547 Å, b = 6.928 Å, c = 18.888 Å and β = 110.17° (Yao et al., Inorganic Chemistry, 2002; COD 4319065). The relaxed volume is 2.4% larger. In the measured cell, the relaxed fractional coordinates put every atom within 0.11 Å of its measured place."], "notes_on_the_results": {"notes": ["Relaxed CsBiGeS₄: space group P2_1/c, 28 atoms in the primitive cell, 29.40 Å³ per atom, 4.38 g/cm³", "Neighbours: Cs has 8 S at 3.50 to 3.80 Å [1 more S at 4.44 Å]. Bi has 7 S at 2.70 to 3.33 Å. Ge has 4 S (2 at 2.20, 1 at 2.22 and 1 at 2.24 Å) [GeS₄ tetrahedron, angles 102 to 117°]. S1 has 1 Ge at 2.24 Å, 2 Bi at 2.74 and 3.03 Å and 1 Cs at 3.50 Å. S2 has 1 Ge at 2.20 Å, 1 Bi at 2.82 Å (Ge–S–Bi 89°) and 3 Cs (1 at 3.59 and 2 at 3.67 Å). S3 and S4 have 1 Ge at 2.20 to 2.22 Å, 2 Bi (1 at 2.70 to 2.87 and 1 at 3.26 to 3.33 Å) and 2 Cs at 3.63 to 3.80 Å. The shortest Bi–Ge distance is 3.51 Å.", "Formation energy: −0.729 eV per atom, from bcc Cs (space group Im-3m), rhombohedral Bi (space group R-3m), Ge (space group Fd-3m) and orthorhombic S₈ (space group Fddd).", "Magnetism: no moments survive from a start with parallel spins.", "Band gap (SCAN): 2.13 eV, indirect, from a point near k = (0.24, 0.17, 0.08) to the zone-boundary point k = (0.5, 0, −1). The least direct gap is 2.26 eV, at the zone-boundary point k = (0.5, 0, −1). Spin–orbit coupling, which is left out, may narrow this gap. In our tests on 266 insulators with bismuth, pooled over methods from PBE and r²SCAN to hybrids and G₀W₀, it took 0.45 eV off the gap in the median, and up to 1.7. Here k is in the reciprocal axes of the conventional cell."]}, "run_times": {"this_calculation": ["VASP, SCAN single point, 2 runs (28 atoms): 6.1 min (9 k-points, spin-polarised, light settings) and 14 min (32 k-points) on 16 vCPUs.", "The learned potential PET-OMat, finite-difference Hessian to precondition DFT's relaxation (28 atoms): 10 s on 4 vCPUs (Intel Xeon).", "VASP, SCAN relaxation (28 atoms, 9 k-points, 4 steps): 21 min on 16 vCPUs (AMD EPYC).", "VASP, SCAN single point with band energies (28 atoms, 12 k-points, bands at 90 k-points): 68 min on 16 vCPUs (AMD EPYC).", "Together these used 29 vCPU-hours."]}}